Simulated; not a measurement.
{"formula": "CuSbTe", "space_group": "Pnma", "property": "optical response and colour of a metal", "method": {"name": "r²SCAN+rVV10", "program": "dft", "known_error": "In our tests on 21 metals, its reflectance near 633 nm missed the measured one by 4 percentage points in the median, but by 19 to 28 in copper, TiN and AuAl₂, and in an earlier test by 38 in VN."}, "notes": ["The spectrum is that of independent particles, without local fields or spin–orbit coupling. The free electrons' damping isn't calculated, but taken as 0.1 eV. The transitions between bands are smeared by 0.1 eV, and their lifetimes, which would smooth peaks and dips, are left out.", "A reflectance is a flat surface's at normal incidence, and the colour is that of its mirror reflection in daylight. They and ε are means over polarisations. The film is free-standing and has that mean ε, and the sunlight is AM1.5G. The sphere is far smaller than the wavelength, and a value for a range is a mean over photon energy.", "r²SCAN+rVV10 puts the filled d bands of Cu too high, so any transitions from them begin too low, in a true metal by some tenths of an eV.", "The remaining notes are on the crystal's structure and ground state.", "r²SCAN+rVV10 puts Cu's and Ag's filled d levels too high, so such a compound's gap is typically 0.6 to 1.1 eV too narrow, and can close."], "caution": "Some of these results are doubtful; see the notes after them.", "structure": {"cell": {"a": 12.854, "b": 4.302, "c": 6.067}, "sites": [["Cu", "4c", 0.1763, 0.25, 0.0892], ["Sb", "4c", 0.0218, 0.25, 0.3492], ["Te", "4c", 0.3265, 0.25, 0.365]], "relaxed_in": "r²SCAN+rVV10", "starting_structure": "a guess, made by putting other elements into another crystal's structure, and relaxing or resizing it with learned potentials"}, "values": {"unscreened_plasma_energy_of_free_electrons_eV": null, "polarisation_of_plasmon_and_onset": "none, as they are those of the mean ε", "lowest_plasmon_eV": null, "interband_onset_eV": null, "reflectance_percent": {"450 nm": 45, "550 nm": 41, "633 nm": 43, "650 nm": 42}, "permittivity_at_633_nm": {"ε1": 11, "ε2": 14}, "interband_ε2": {"0.5 eV": 7.4, "0.75 eV": 14, "1 eV": 13, "1.25 eV": 11, "1.5 eV": 13, "2 eV": 14, "3 eV": 16, "5 eV": 9.8}, "colour_CIELAB": {"L*": 71, "a*": 4, "b*": -3, "C*": 5}, "sunlight_absorbed_by_an_opaque_piece_percent": 57, "daylight_through_a_10_nm_film_percent": 31, "width_of_hyperbolic_range_eV": 0.0, "absorption_of_a_small_sphere_in_water_um2_per_um3": {"400 to 700 nm": 11, "700 to 1350 nm": 3.7}, "mean_interband_ε2_from_800_to_2500_nm": 12}, "ground_state": {"method": "r²SCAN+rVV10", "program": "dft", "energy_above_hull_meV_per_atom": 20, "magnetic_order": "none"}, "notes_on_the_results": {"notes": ["In this method it is a semimetal, whose few free carriers depend on how the Fermi level is smeared. Their plasma energy comes out about 0.5 eV (0.3 along a, 0.6 along b and 0.4 along c), which is too rough to count as a value, and the plasmon gets none either.", "Up to 8 eV, the mean ε₂ of the transitions between bands has local peaks of 15 at 0.8 eV, 14 at 2.0 eV, 16 at 2.9 eV and 10 at 4.8 eV. It is already over 1 at 0.3 eV, the lowest energy that is looked at, so no onset is given.", "At 633 nm, depending on the polarisation, it reflects 46% along a, 40% along b and 42% along c, a contrast of 6 points.", "Between 0.5 and 5 eV, a small sphere of it in water absorbs with its most prominent peak at 3.88 eV, where its cross-section for each volume is 42 μm² per μm³ and ε is −0.22 + 6.1i for the polarisation that absorbs most. The sphere's plasmon needs ε₁ near −3.5 and a small ε₂.", "From 3.07 eV to 3.90 eV, ε₁ is negative for one polarisation and positive for another, and that is the widest of several such stretches. But to count as hyperbolic it has to be larger in size than ε₂ in both, and no such range is 0.05 eV wide. Within that stretch it comes nearest at 3.56 eV, where ε is 1.1 + 11i along a, 3.2 + 11i along b and −2.9 + 9.9i along c."]}, "run_times": {"this_property": ["r²SCAN+rVV10 single point with independent-particle optics (12 atoms, 180 k-points, 92 empty bands): 15 min on 16 vCPUs (AMD EPYC)."]}}